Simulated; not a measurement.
{"formula": "MgSO4·H2O", "space_group": "C2/c", "property": "band gap under pressure", "method": {"name": "r²SCAN, from cells of slightly less and more volume with the shape and atoms relaxed, at 0 K", "program": "dft", "known_error": "In our tests of r²SCAN on nine mostly stiff crystals without moments, the gap's dE/d ln V was on average 1.0 eV from the measured one and its dE/dP 7 meV per GPa, though a soft crystal's error per GPa can be many times that."}, "notes": ["The remaining notes are on the crystal's structure and ground state.", "The gap in r²SCAN is typically 20 to 30% too narrow, by our tests."], "structure": {"cell": {"a": 6.783, "b": 7.775, "c": 7.507, "beta": 116.09}, "sites": [["Mg", "4c", 0.25, 0.25, 0], ["H", "8f", 0.0875, 0.0439, 0.7057], ["S", "4e", 0, 0.4113, 0.25], ["O", "4e", 0, 0.8812, 0.25], ["O", "8f", 0.0259, 0.3037, 0.1013], ["O", "8f", 0.1972, 0.477, 0.8466]], "relaxed_in": "r²SCAN", "starting_structure": "a measured one from the Crystallography Open Database"}, "values": {"gap_slope_with_pressure_meV_per_GPa": 104, "gap_slope_with_log_volume_eV": -5.52, "least_direct_gap_slope_with_log_volume_eV": -5.52, "hydrostatic_bulk_modulus_GPa": 53.1}, "measured": ["The measured bulk modulus is 48.1 GPa, by x-ray diffraction under pressure, on a single crystal (quoted by Pardo et al., American Mineralogist, 2023).", "A bulk modulus that is fitted to volumes under pressure depends on how fast the fit lets it rise with pressure, and can be off by several per cent. At room temperature it also tends to lie below its value at 0 K.", "Measured: bulk modulus 48.1 GPa (high-pressure XRD)."], "ground_state": {"method": "r²SCAN", "program": "dft", "energy_above_hull_meV_per_atom": 0, "band_gap_eV": 6.45, "magnetic_order": "none"}, "notes_on_the_results": {"notes": ["With 2% less and more volume (steps of 0.02 in ln V), and the shape and atoms relaxed, the pressure changes by +1.12 and −1.00 GPa, which is a bulk modulus of 53.1 GPa. Each 1% of volume changes a by 0.16%, b by 0.36% and c by 0.32%, and the angles too.", "The r²SCAN gap changes by +111 meV when squeezed and by −110 meV when stretched, so dE/d ln V is −5.52 eV and dE/dP is 103.9 meV per GPa.", "The gap stays direct, so the least direct gap has nearly the same slope."]}, "run_times": {"this_property": ["r²SCAN relaxation in a fixed cell, 7 runs (18 atoms, 243 k-points): from 11 s (4 steps) to 30 s (6 steps) on 16 vCPUs (AMD EPYC), summing to 2.1 min.", "r²SCAN single point with band energies (18 atoms, 63 k-points, bands at 44 k-points): 17 s on 4 vCPUs (AMD EPYC).", "r²SCAN single point with band energies, 2 runs (18 atoms, 63 k-points): 7 s (bands at 76 k-points) and 7 s (bands at 55 k-points) on 16 vCPUs (AMD EPYC).", "Together these used 38 vCPU-minutes."]}}